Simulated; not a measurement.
{"film": "ZrSi2", "face": "ZrSi₂(021)", "precursor": "Zr(N(CH3)2)3Cp", "co_reactants": ["Si2H6"], "abbreviations": {"CpH": "cyclopentadiene, C5H6", "Cp": "cyclopentadienyl, C5H5"}, "about": "A calculated cycle of thermal atomic layer deposition (ALD), in growth on one face of the film itself, so it says nothing of nucleation on another material. Its values are calculated, and use a measurement only where they say so. The precursor and the process may never have been tried, and volatility wasn't calculated. * marks an adsorbed species, (g) a gas and (s) a solid. Formulas show which atoms are joined, and no multiple bonds.", "caveat": "In rev-vdW-DF2's tests of this slab with Cl, CO and an adatom, a finer k-mesh than the energies' moved an energy of adsorption by up to 0.02 eV (1.3%), a wider cell (where the site was the same) by 0.03 eV (2.3%), and more held layers by 0.10 eV (7.1%), where the percentages are of those energies' mean size. By rev-vdW-DF2's static energies this ending would take up more Si even at the film's Si-poor limit, so a lone fragment here binds to a face that would probably be partly covered.", "series": ["Thermal ALD on ZrSi₂(021) with Si2H6, in which the metal's precursor changes", "Thermal ALD on ZrSi₂(021) from Zr(N(CH3)2)3Cp, in which the co-reactant changes", "Thermal ALD from Zr(N(CH3)2)3Cp and Si2H6, in which the film or its face changes"], "conditions": "Zr(N(CH3)2)3Cp at 10 Pa for 2 s, then Si2H6 at 100 Pa for 10 s, each followed by 5 s in vacuum.", "method": {"slab": "The slab was cut from the crystal at rev-vdW-DF2's lattice (a = 3.698, b = 14.789, c = 3.674 Å), and is 8.9 Å thick, with its lowest 56% of atoms held and Si outermost. In rev-vdW-DF2 it had the lowest surface energy, by only 2.8%, of 36 endings of 9 low-index faces that aren't polar, each in its smallest cell, at chemical potentials midway between those of the film's equilibria with its two neighbouring solids.", "dft": "Plane-wave PAW DFT in our DFT code. Each adsorbed fragment and each step was calculated alone on a slab about 11 to 14 Å wide. Learned potentials proposed poses and paths, and rev-vdW-DF2 gave the structures and the adsorbates' harmonic vibrations. r²SCAN+rVV10, optB88-vdW and RPBE are single points on those. optB88-vdW is close kin to rev-vdW-DF2, so their agreement shows little. RPBE has no dispersion, and can leave a molecule unbound on those structures, which acts as a false barrier to its landing, so its kinetics means little for bulky precursors.", "network": "The steps were listed by rule: the loss of each ligand, the scissions of small fragments, chosen transfers of H and of ligands, and the ways to volatile products. A step outside that list may be faster. A metal complex or silane that any of our cycles doses is taken only in the pose in which it lands, even where a step makes it on the face. Some have a form that is lower by 0.2 to about 2 eV, so such a step can be far too slow. A larger ligand breaks down only by the one or two routes that a rough search with the learned potential PET-MAD found easiest, and takes H in one order. That choice matters: for one Ru precursor, adding other cycles' carbon fragments cut the growth 7 to 600 times, and the precursor's own deposition thousands of times.", "rates": "Harmonic transition-state theory, on the adsorbates' own modes less a saddle's lowest, with those under 50 cm⁻¹ raised to that, and ideal gases with their full entropy. There's no tunnelling, and equivalent paths count once. Diffusion and a molecule's landing in its adsorbed state are assumed to have no barrier. An atom joins or leaves a solid, with no barrier, as a bare adatom. On a flat face a lone one usually lies well above the solid, so the last ligand may leave more easily at a real step or island. A metal atom can also do so with one of the face's O, as at a kink, and in a further run with one halogen. Either can give etching, which may or may not be real. Where DFT's layers of a compound film's own elements, or of Al or Zn, gather into islands, atoms also pass straight between those and the solids, which can speed etching as well as growth, though a step's values are a lone adatom's. Other atoms first have to leave theirs.", "simulation": "Our own mean-field rate equations, with 15 sites a nm² and nothing fitted to measurements, ran from the clean face for up to 100 cycles. Residues can go on building up for thousands, so even a growth that isn't marked as still changing may later fall, or stop. By-products never return, one with a metal, Si or B but no C or H leaves no faster than its vapour pressure in that functional allows (where it isn't also a reactant, and the calculated solids and 100 Pa of O2 can make it up; RPBE's is often many powers of ten above the others', and can give false etching), and the face keeps its structure. In a cycle, residues stay on top and block the face, and a solid that their chemical potentials favour is only noted. The precursor was also run by itself, on the steps that all its cycles on this face share, and once more with its metal's carbides, nitrides, oxides and phosphides free to grow and one atomic layer of the film within reach. Any carbon of its own can also become graphite, with no barrier, in a third such run, and in no other. In those three its own O, and its N except on a nitride, are crowded as its other fragments are. No other solid has a surface of its own, so the model can miss the growth of an oxide that ends a real window. The cycles ended sooner only where they repeated exactly, or were very slow to integrate. Any others are marked as still changing if their deposit varied by over 5% plus 0.005 atoms a nm² in the last 30, unless they swing. A swing's mean can depend on the time steps. The metal and each calculated compound of the film's two elements can grow, with no barrier to nucleation or to mixing, though a bare metal atom reaches a compound only through its pure solid, and one atomic layer of the earlier film can react in each cycle, or in the whole of a reactant's run by itself. Many windows rest on that depth. Si or B that nothing takes up stays adsorbed, so its dose limits itself by assumption. Bare foreign adatoms that are under 1e-20 a site name no solid, unless the face also holds islands of them, or bare carbon chains.", "crowding": "A fragment's binding weakens as in DFT's layers of it, or of one with the same two or more atoms other than H, and steeply beyond the densest, which a small cell can make too sharp for a large ligand. Any other, and NH3, is raised by the layer's spreading pressure times its van der Waals footprint, and if it's volatile by at most its binding. Any attraction in DFT's layers is left out, unless single atoms gather into islands. A gas with a calculated vapour pressure counts as volatile above 1e-4 Pa, a sharp switch that can itself start or stop the growth. Only this cycle's own layers lend their curves, so another cycle on this face may crowd the same fragment differently. A molecule that may lie on top of the layer takes almost no room, so one that evaporates slowly can pile up past a layer. A metal complex's saddle is raised as its reactants are, and any other by the mean of its two sides. There are no hydrogen bonds between unlike species, so NH3 and H2O are hindered too much. In 5678 of our rev-vdW-DF2 calculations of a fragment or a saddle in a layer of another, made after this rule was chosen, the mean rise was 0.52 eV, and 0.80 eV by this rule, whose mean error was 0.50 eV (77% of the rises' mean size). 40% of those layers were of O, CO, Cl or F, and 75% on pure metals. A full layer can jam, since a step's products need their whole size in it, which can give a false lack of growth. Growth can be very sensitive to those sizes: making one residue 7% smaller cut one cycle's a hundredfold, and giving fragments that differ only in H their own sizes, in place of one, moved some onsets by over 200 K, in several functionals alike. The model also assumes that H crowds only H, that bare metal atoms crowd only each other, that a co-reactant's own O, N, halogen, Si, B, Al or Zn species crowd only each other (but for O beside a halide or oxide precursor), and that all the rest crowd each other. In DFT's layers those groups do crowd each other. The assumption stands in for a real layer's defects and for reactions on top of it, so the groups' amounts can add up to more than a real face holds. One further run has a single group. Where a layer was calculated in two cells, and its lone fragment binds more strongly in the wider one than in the narrower, that gain is left out, as is any smaller repulsion."}, "checks_against_measurements": ["This model missed our pass mark against published processes (70% of each outcome right, and temperatures within 50 K, better than guessing their median and 75% in order). So did an earlier version, whose cases guided its changes. It ran at its own doses, on flat faces, and is fitted to no case, but wasn't built blind to any. Growth counted, self-limited or not, at any temperature that the paper tried, unless one foreign solid stayed favoured. The figures are rev-vdW-DF2's. Its new cases are too few for a pass. Of 6 processes that grew the metal, it grew it in 3, but all of those are just old cases with one more dose. In 6 that grew an oxide or a nitride, it grew no metal, but nothing else either. For 7 precursors, its temperatures of decomposition were a mean 219 K from the published ones (42% of the absolute temperature; +162 K with its sign), or 120 K (23%; +40 K) if their carbon can become graphite, against 85 K for guessing their median. Many of the published ones are only upper bounds, and one is disputed. On the old cases, which are no test of the changes, it grew the metal in 19 of the 24 that did (RPBE in 4, and rev-vdW-DF2 in 2 if every adsorbate crowds every other), and wrongly in 3 of the 11 that didn't. It was off by 78 K (16%; +58 K) in 18 lowest reported temperatures of growth, against 47 K for guessing, and by 267 K (50%; +255 K) in 8 of decomposition, or 126 K (24%; +37 K) with graphite, against 86 K. Temperatures outside 50 to 650 °C count as those ends, and without graphite 9 of the 15 precursors didn't decompose below 650 °C. Most of the processes that grew the metal burn the ligands of Ru, Rh or Ir, and none confirms the model's growth from a chloride, or of a silicide or an aluminide.", "The model also missed our pass mark on published processes for Co, Cu, Ni, Pt, W and four nitrides, with no silicide or aluminide among them. They were listed beforehand, but the model was then changed after runs on closely related cycles, and a few weren't calculated. In rev-vdW-DF2 it grew the metal in 13 of 15 that did (7 if every adsorbate crowds every other, and 4 in RPBE), though two of those were only a Cu precursor's own decomposition. The count stayed at 13 until more of nitrogen's steps were added, which made it 14, but that came after these results had been seen, so the gain is no test. It grew the metal in just 2 of 12 more that had been set aside as poorer tests. It grew a conducting nitride in 2 of 10 that did, and only from 450 °C. Of 28 that gave an oxide, another nitride or nothing, it wrongly grew the conductor in 11 (4 with that crowding), and nothing in 14. With O₂ or O₃ as the only co-reactant, all 12 processes of Co, Cu, Ni and W really gave oxides, but it gave the metal in 7. It was off by a mean 122 K (23% of the absolute temperature; +89 K with its sign) in 11 lowest reported temperatures of growth, most of all on the nitrides, against 79 K for guessing their median. In 11 temperatures of decomposition, many only bounds and none on Cu or Ni, it was off by 264 K (51%; +264 K), or 135 K (26%; +84 K) with graphite, against 66 K. Those figures count as 650 °C the 2 that didn't grow below that, and the 7 that didn't decompose (1 with graphite).", "Against the tabulated enthalpies of 26 whole reactions of 12 precursors (halides, carbonyls and RuO₄), for each molecule of precursor, the mean absolute error was 1.57 eV (47% of the mean size) in rev-vdW-DF2, 1.59 (47%) in r²SCAN+rVV10, 1.94 (57%) in optB88-vdW and 1.76 (52%) in RPBE. Every one was too far uphill in every method, so the methods' spread doesn't show this error. VASP repeated three of them in all but RPBE, and was a further 0.05 to 0.36 eV uphill (2% to 13% of the error). In rev-vdW-DF2, 93 differences between them of over 0.3 eV (5.1 on average) were 15% off, and 95% had the right sign. So rev-vdW-DF2 missed our pass mark (0.5 eV and 15%). For 3 that burn two precursors' ligands, the mean absolute error was 5.53 eV (8.9% of the mean size) in rev-vdW-DF2, 4.46 (7.1%) in r²SCAN+rVV10, 5.67 (9.1%) in optB88-vdW and 4.88 (7.8%) in RPBE. So rev-vdW-DF2 missed our pass mark (the same).", "Against 15 barriers of small molecules on Ru, Rh, Ir and NiAl, derived from measurements (three are those of functionals that match molecular beams, one of them RPBE), the mean absolute error was 0.41 eV (46% of the mean size) in rev-vdW-DF2, 0.50 (55%) in r²SCAN+rVV10, 0.35 (39%) in optB88-vdW and 0.16 (18%) in RPBE. On average rev-vdW-DF2 put the 7 from the gas 0.56 eV (77%) too low, the 5 splittings on the surface 0.29 eV (31%) too low and the 3 recombinations 0.28 eV (22%) too high. In rev-vdW-DF2, 29 differences between them of over 0.2 eV (0.87 on average) were 58% off, and 86% had the right sign. So rev-vdW-DF2 missed our pass mark (0.2 eV and 25%, with differences under 50% off and 85% right in sign). RPBE met it. Trends between faces are barely tested. No measured case had a halogen, a precursor or a large ligand, or was on Mo or a silicide.", "Against 9 binding energies of H, O and small molecules on Ru, Rh and Ir, derived from measurements, the mean absolute error was 0.33 eV (29% of the mean size) in rev-vdW-DF2, 0.49 (43%) in r²SCAN+rVV10, 0.33 (29%) in optB88-vdW and 0.29 (25%) in RPBE. In rev-vdW-DF2, all of them were too strong. RPBE's error is mostly that of NH₃ and two alkanes, which it binds too weakly or not at all. In rev-vdW-DF2, 7 differences between them of over 0.2 eV (0.61 on average) were 25% off, and 100% had the right sign. So rev-vdW-DF2 missed our pass mark (0.2 eV and 25%, with differences under 50% off and 85% right in sign). Trends between faces are barely tested. No measured case had a halogen, a precursor or a large ligand, or was on Mo or a compound."], "this_network": {"fragments": 93, "steps": {"with a saddle": 133, "with no saddle on their lowest proposed path": 1, "with an estimated top": 4}, "layers": 18}, "how_steps_are_given": "Each functional's list is the reaction energy and the barrier (electronic, in eV), and log10 of the rate constant per second at 200, 300 and 400 °C. All are for the bare face, and count from reactants that lie apart, so crowding changes them. A rate is the constant times each reactant's coverage, and a landing's is for one site at its dose's pressure. The bonds and the prefactor are rev-vdW-DF2's, and the prefactor goes with the electronic barrier at 300 °C. The lists of fastest steps rank only scissions, chosen transfers and desorption, and not additions or most other reverse steps, which may be faster.", "cycle": {"simulation": "rev-vdW-DF2's at 400 °C", "outcome": "no growth of ZrSi2, with solid SiC favoured", "route": "A closed route for one unit of film, which doesn't run at any useful rate. It's pieced together from the commonest steps in any of that simulation's cycles, with a preference for taking up a co-reactant and for ordinary by-products.", "net": {"reaction": "Zr(N(CH3)2)3Cp(g) + Si2H6(g) → ZrSi2(s) + 3 CH3NCH2(g) + 5/2 C2H4(g) + 2 H2(g)", "electronic energy, and free energy at 200, 300 and 400 °C with each gas at 1 bar, in eV": {"rev-vdW-DF2": [3.51, -0.48, -1.25, -2.01], "r²SCAN+rVV10": [4.04, 0.05, -0.72, -1.49], "optB88-vdW": [3.86, -0.13, -0.9, -1.66], "RPBE": [2.59, -1.39, -2.16, -2.93]}, "agreement": "The functionals agree on the sign at 300 °C, where they differ by up to 1.44 eV, or 115% of its mean size."}, "doses": [{"dose": "Zr(N(CH3)2)3Cp", "sum": "Zr(N(CH3)2)3Cp(g) → Zr(cyclo[CCHCHCHCH])* + 3 CH3NCH2(g) + 2 H2(g)", "steps": [{"step": "Zr(N(CH3)2)3Cp(g) → Zr(N(CH3)2)3(Cp)*", "rev-vdW-DF2": [-1.37, 0.0, 3.7, 3.6, 3.6], "r²SCAN+rVV10": [-1.52, 0.0, 3.7, 3.6, 3.6], "optB88-vdW": [-1.5, 0.0, 3.7, 3.6, 3.6], "RPBE": [0.45, 0.45, -9.8, -8.7, -7.9]}, {"step": "Zr(N(CH3)2)3(Cp)* → Zr(N(CH3)2)2(Cp)* + N(CH3)2*", "rev-vdW-DF2": [-2.08, 0.38, 8.2, 8.9, 9.4], "r²SCAN+rVV10": [-2.11, 0.39, 8.0, 8.8, 9.3], "optB88-vdW": [-1.91, 0.39, 8.0, 8.8, 9.3], "RPBE": [-0.93, 0.51, 6.8, 7.8, 8.4], "bonds_at_the_saddle": "Zr–N 3.18 Å", "log10_prefactor": 12.2}, {"step": "Zr(N(CH3)2)2(Cp)* → Zr(N(CH3)2)(Cp)* + N(CH3)2*", "rev-vdW-DF2": [-0.84, 0.3, 9.8, 10.4, 10.8], "r²SCAN+rVV10": [-0.92, 0.22, 10.7, 11.2, 11.5], "optB88-vdW": [-0.74, 0.32, 9.6, 10.2, 10.7], "RPBE": [-0.95, 0.0, 13.0, 13.1, 13.1], "bonds_at_the_saddle": "Zr–N 2.90 Å", "log10_prefactor": 13.1}, {"step": "Zr(N(CH3)2)(Cp)* → Zr(Cp)* + N(CH3)2*", "rev-vdW-DF2": [-0.73, 0.3, 9.8, 10.4, 10.8], "r²SCAN+rVV10": [-0.79, 0.28, 9.9, 10.5, 10.9], "optB88-vdW": [-0.68, 0.27, 10.1, 10.6, 11.0], "RPBE": [-0.91, 0.0, 13.0, 13.1, 13.1], "bonds_at_the_saddle": "Zr–N 2.88 Å", "log10_prefactor": 13.0}, {"step": "Zr(Cp)* → Zr(cyclo[CCHCHCHCH])* + H*", "rev-vdW-DF2": [0.34, 1.77, -5.3, -2.3, -0.1], "r²SCAN+rVV10": [0.32, 1.88, -6.6, -3.3, -1.0], "optB88-vdW": [0.43, 1.83, -6.0, -2.9, -0.6], "RPBE": [0.74, 2.05, -8.4, -4.8, -2.3], "bonds_at_the_saddle": "C–H 2.03 Å", "log10_prefactor": 13.2}, {"step": "N(CH3)2* → CH3NCH2* + H*", "times": "3", "rev-vdW-DF2": [0.3, 1.29, 1.1, 3.2, 4.7], "r²SCAN+rVV10": [0.22, 1.4, 0.0, 2.3, 3.9], "optB88-vdW": [0.32, 1.35, 0.4, 2.6, 4.2], "RPBE": [0.37, 1.42, -0.3, 2.0, 3.7], "bonds_at_the_saddle": "C–H 1.78 Å", "log10_prefactor": 14.5}, {"step": "CH3NCH2* → CH3NCH2(g)", "times": "3", "rev-vdW-DF2": [1.79, 1.79, 0.0, 3.1, 5.3], "r²SCAN+rVV10": [1.98, 1.98, -2.1, 1.5, 3.9], "optB88-vdW": [1.78, 1.78, 0.1, 3.3, 5.4], "RPBE": [0.82, 0.82, 10.3, 11.7, 12.6], "log10_prefactor": 18.9}, {"step": "2 H* → H2*", "times": "2", "rev-vdW-DF2": [0.97, 1.3, 0.1, 2.5, 4.1], "r²SCAN+rVV10": [1.15, 1.46, -1.6, 1.0, 2.9], "optB88-vdW": [0.96, 1.33, -0.2, 2.1, 3.8], "RPBE": [0.93, 1.29, 0.2, 2.5, 4.1], "bonds_at_the_saddle": "H–H 1.20 Å", "log10_prefactor": 13.8}, {"step": "H2* → H2(g)", "times": "2", "rev-vdW-DF2": [0.14, 0.14, 13.0, 13.1, 13.1], "r²SCAN+rVV10": [0.17, 0.17, 13.0, 13.1, 13.1], "optB88-vdW": [0.11, 0.11, 13.0, 13.1, 13.1], "RPBE": [-0.06, 0.0, 13.0, 13.1, 13.1], "log10_prefactor": 14.3}]}, {"dose": "Si2H6", "sum": "Zr(cyclo[CCHCHCHCH])* + Si2H6(g) → ZrSi2(s) + 5/2 C2H4(g)", "steps": [{"step": "Zr(cyclo[CCHCHCHCH])* → Zr* + cyclo[CCHCHCHCH]*", "rev-vdW-DF2": [0.97, 2.36, -11.2, -6.8, -3.8], "r²SCAN+rVV10": [1.06, 2.5, -12.7, -8.1, -4.8], "optB88-vdW": [0.95, 2.29, -10.5, -6.3, -3.3], "RPBE": [1.01, 2.18, -9.3, -5.3, -2.5], "bonds_at_the_saddle": "Zr–C 2.67 Å", "log10_prefactor": 13.9}, {"step": "cyclo[CCHCHCHCH]* → cyclo[CCCHCHCH]* + H*", "rev-vdW-DF2": [-0.29, 0.83, 6.5, 7.7, 8.6], "r²SCAN+rVV10": [-0.38, 0.84, 6.4, 7.7, 8.5], "optB88-vdW": [-0.27, 0.92, 5.5, 6.9, 7.9], "RPBE": [-0.27, 0.87, 6.1, 7.4, 8.3], "bonds_at_the_saddle": "C–H 1.52 Å", "log10_prefactor": 15.0}, {"step": "cyclo[CCCHCHCH]* → CCHCHCHC*", "rev-vdW-DF2": [0.86, 1.14, 1.3, 3.4, 4.8], "r²SCAN+rVV10": [0.83, 1.23, 0.3, 2.5, 4.1], "optB88-vdW": [0.78, 1.07, 2.0, 3.9, 5.3], "RPBE": [0.76, 1.13, 1.4, 3.4, 4.9], "bonds_at_the_saddle": "C–C 2.31 Å", "log10_prefactor": 13.4}, {"step": "CCHCHCHC* → CHCHCHC* + C*", "rev-vdW-DF2": [-0.61, 0.88, 3.6, 5.2, 6.3], "r²SCAN+rVV10": [-0.61, 0.93, 3.0, 4.6, 5.8], "optB88-vdW": [-0.53, 0.89, 3.5, 5.1, 6.2], "RPBE": [-0.19, 0.98, 2.5, 4.2, 5.5], "bonds_at_the_saddle": "C–C 2.18 Å", "log10_prefactor": 12.9}, {"step": "CHCHCHC* → CHCHC* + CH*", "rev-vdW-DF2": [-0.64, 1.27, 0.2, 2.5, 4.1], "r²SCAN+rVV10": [-0.81, 1.3, -0.1, 2.3, 3.9], "optB88-vdW": [-0.67, 1.23, 0.6, 2.8, 4.4], "RPBE": [-0.7, 1.26, 0.4, 2.6, 4.2], "bonds_at_the_saddle": "C–C 2.25 Å", "log10_prefactor": 13.6}, {"step": "Si2H6(g) → Si2H6*", "rev-vdW-DF2": [-0.55, 0.0, 5.0, 5.0, 4.9], "r²SCAN+rVV10": [-0.53, 0.0, 5.0, 5.0, 4.9], "optB88-vdW": [-0.52, 0.0, 5.0, 5.0, 4.9], "RPBE": [0.39, 0.39, -2.9, -2.0, -1.3]}, {"step": "Si2H6* → SiH3SiH2* + H*", "rev-vdW-DF2": [-1.4, 0.08, 12.1, 12.2, 12.2], "r²SCAN+rVV10": [-1.55, 0.1, 12.0, 12.0, 12.1], "optB88-vdW": [-1.3, 0.16, 11.3, 11.5, 11.6], "RPBE": [-1.33, 0.08, 12.1, 12.2, 12.2], "bonds_at_the_saddle": "Si–H 1.78 Å", "log10_prefactor": 12.9}, {"step": "SiH3SiH2* → SiH2* + SiH3*", "rev-vdW-DF2": [-0.72, 0.48, 7.9, 8.7, 9.3], "r²SCAN+rVV10": [-0.89, 0.5, 7.7, 8.6, 9.2], "optB88-vdW": [-0.66, 0.54, 7.3, 8.3, 9.0], "RPBE": [-0.7, 0.51, 7.6, 8.5, 9.2], "bonds_at_the_saddle": "Si–Si 2.69 Å", "log10_prefactor": 13.0}, {"step": "CHCHC* → CHCC* + H*", "rev-vdW-DF2": [0.22, 1.46, -0.6, 1.8, 3.6], "r²SCAN+rVV10": [0.15, 1.52, -1.3, 1.2, 3.1], "optB88-vdW": [0.23, 1.52, -1.3, 1.3, 3.1], "RPBE": [0.3, 1.57, -1.9, 0.8, 2.7], "bonds_at_the_saddle": "C–H 1.38 Å", "log10_prefactor": 14.6}, {"step": "CHCC* → CCC* + H*", "rev-vdW-DF2": [0.41, 1.41, -0.7, 1.7, 3.4], "r²SCAN+rVV10": [0.39, 1.49, -1.5, 1.1, 2.9], "optB88-vdW": [0.4, 1.45, -1.1, 1.4, 3.2], "RPBE": [0.48, 1.47, -1.3, 1.2, 3.0], "bonds_at_the_saddle": "C–H 1.51 Å", "log10_prefactor": 14.1}, {"step": "CCC* → C2* + C*", "rev-vdW-DF2": [-0.04, 1.38, -1.0, 1.5, 3.3], "r²SCAN+rVV10": [-0.2, 1.51, -2.3, 0.4, 2.3], "optB88-vdW": [-0.09, 1.35, -0.6, 1.8, 3.5], "RPBE": [0.04, 1.48, -2.0, 0.7, 2.6], "bonds_at_the_saddle": "C–C 1.91 Å", "log10_prefactor": 13.7}, {"step": "SiH3* → SiH2* + H*", "rev-vdW-DF2": [-0.27, 0.48, 8.3, 9.1, 9.6], "r²SCAN+rVV10": [-0.37, 0.5, 8.2, 9.0, 9.5], "optB88-vdW": [-0.17, 0.59, 7.2, 8.2, 8.8], "RPBE": [-0.21, 0.56, 7.5, 8.4, 9.1], "bonds_at_the_saddle": "Si–H 2.18 Å", "log10_prefactor": 13.3}, {"step": "SiH2* → SiH* + H*", "times": "2", "rev-vdW-DF2": [-0.47, 0.27, 10.9, 11.3, 11.6], "r²SCAN+rVV10": [-0.57, 0.28, 10.8, 11.3, 11.6], "optB88-vdW": [-0.46, 0.3, 10.6, 11.1, 11.4], "RPBE": [-0.48, 0.26, 11.0, 11.4, 11.7], "bonds_at_the_saddle": "Si–H 2.05 Å", "log10_prefactor": 13.7}, {"step": "SiH* → Si* + H*", "times": "2", "rev-vdW-DF2": [-0.23, 0.49, 8.5, 9.3, 9.8], "r²SCAN+rVV10": [-0.21, 0.64, 6.9, 7.9, 8.7], "optB88-vdW": [-0.22, 0.51, 8.2, 9.1, 9.7], "RPBE": [-0.18, 0.52, 8.1, 8.9, 9.6], "bonds_at_the_saddle": "Si–H 2.09 Å", "log10_prefactor": 13.6}, {"step": "C2* + H* → CHC*", "rev-vdW-DF2": [0.05, 1.29, -0.3, 2.0, 3.6], "r²SCAN+rVV10": [0.19, 1.46, -2.1, 0.6, 2.4], "optB88-vdW": [0.07, 1.34, -0.8, 1.6, 3.3], "RPBE": [-0.05, 1.27, -0.1, 2.2, 3.8], "bonds_at_the_saddle": "C–H 1.63 Å", "log10_prefactor": 13.4}, {"step": "CHC* → CH* + C*", "rev-vdW-DF2": [-0.7, 1.15, 1.4, 3.5, 4.9], "r²SCAN+rVV10": [-0.84, 1.3, -0.1, 2.2, 3.8], "optB88-vdW": [-0.69, 1.14, 1.5, 3.5, 5.0], "RPBE": [-0.7, 1.21, 0.8, 2.9, 4.5], "bonds_at_the_saddle": "C–C 2.25 Å", "log10_prefactor": 13.6}, {"step": "C* + H* → CH*", "times": "3", "rev-vdW-DF2": [-0.1, 1.52, -2.8, 0.0, 2.0], "r²SCAN+rVV10": [-0.07, 1.66, -4.2, -1.2, 1.0], "optB88-vdW": [-0.06, 1.54, -3.0, -0.1, 1.8], "RPBE": [-0.19, 1.47, -2.2, 0.5, 2.4], "bonds_at_the_saddle": "C–H 1.68 Å", "log10_prefactor": 13.4}, {"step": "CH* + H* → CH2*", "times": "5", "rev-vdW-DF2": [0.38, 1.14, 1.2, 3.3, 4.8], "r²SCAN+rVV10": [0.44, 1.33, -0.8, 1.6, 3.4], "optB88-vdW": [0.32, 1.15, 1.1, 3.2, 4.7], "RPBE": [0.29, 1.17, 0.9, 3.0, 4.5], "bonds_at_the_saddle": "C–H 1.63 Å", "log10_prefactor": 13.3}, {"step": "2 CH2* → C2H4*", "times": "5/2", "rev-vdW-DF2": [0.09, 0.79, 3.7, 5.2, 6.3], "r²SCAN+rVV10": [0.14, 0.91, 2.4, 4.1, 5.3], "optB88-vdW": [0.16, 0.86, 2.9, 4.5, 5.7], "RPBE": [0.08, 0.9, 2.5, 4.2, 5.4], "bonds_at_the_saddle": "C–C 2.06 Å", "log10_prefactor": 12.1}, {"step": "C2H4* → C2H4(g)", "times": "5/2", "rev-vdW-DF2": [1.25, 1.25, 4.0, 6.3, 7.8], "r²SCAN+rVV10": [1.45, 1.45, 1.9, 4.5, 6.3], "optB88-vdW": [1.18, 1.18, 4.9, 7.0, 8.4], "RPBE": [0.53, 0.53, 11.8, 12.7, 13.1], "log10_prefactor": 17.3}, {"step": "Zr* → Zr(s)", "reaction_energy_eV": {"rev-vdW-DF2": 0.42, "r²SCAN+rVV10": 0.54, "optB88-vdW": 0.37, "RPBE": 0.44}}, {"step": "1/2 Zr(s) + Si* → 1/2 ZrSi2(s)", "times": "2", "reaction_energy_eV": {"rev-vdW-DF2": -0.78, "r²SCAN+rVV10": -0.8, "optB88-vdW": -0.73, "RPBE": -0.72}}]}]}, "competing_reactions": {"fastest_steps_of_each_reactant_and_ligand": {"Zr(N(CH3)2)3(Cp)*": [{"step": "Zr(N(CH3)2)3(Cp)* → Zr(N(CH3)2)3Cp(g)", "rev-vdW-DF2": [1.37, 1.37, 7.1, 9.4, 11.0], "r²SCAN+rVV10": [1.52, 1.52, 5.5, 8.1, 9.9], "optB88-vdW": [1.5, 1.5, 5.7, 8.3, 10.1], "RPBE": [-0.45, 0.0, 13.0, 13.1, 13.1], "log10_prefactor": 21.4}, {"step": "Zr(N(CH3)2)3(Cp)* → Zr(N(CH3)2)2(Cp)* + N(CH3)2*", "values": "as above"}, {"step": "Zr(N(CH3)2)3(Cp)* → Zr(cyclo[CCHCHCHCH])(N(CH3)2)3* + H*", "rev-vdW-DF2": [-1.14, 0.52, 6.6, 7.4, 7.9], "r²SCAN+rVV10": [-1.29, 0.52, 6.6, 7.3, 7.9], "optB88-vdW": [-1.01, 0.64, 5.3, 6.3, 7.0], "RPBE": [-0.36, 1.09, 0.6, 2.4, 3.6], "bonds_at_the_saddle": "C–H 1.48 Å", "log10_prefactor": 11.9}], "Si2H6*": [{"step": "Si2H6* → SiH3SiH2* + H*", "values": "as above"}, {"step": "Si2H6* → Si2H6(g)", "rev-vdW-DF2": [0.55, 0.55, 10.9, 11.8, 12.4], "r²SCAN+rVV10": [0.53, 0.53, 11.0, 11.9, 12.5], "optB88-vdW": [0.52, 0.52, 11.2, 12.0, 12.5], "RPBE": [-0.39, 0.0, 13.0, 13.1, 13.1], "log10_prefactor": 16.6}, {"step": "Si2H6* → 2 SiH3*", "note": "Its top is the highest of several saddles.", "rev-vdW-DF2": [-1.85, 0.13, 11.3, 11.5, 11.7], "r²SCAN+rVV10": [-2.07, 0.12, 11.4, 11.6, 11.7], "optB88-vdW": [-1.8, 0.1, 11.5, 11.7, 11.9], "RPBE": [-1.82, 0.01, 12.5, 12.5, 12.5], "bonds_at_the_saddle": "Si–Si 2.37 Å", "log10_prefactor": 12.6}], "N(CH3)2*": [{"step": "N(CH3)2* → CH3NCH2* + H*", "values": "as above"}], "(Cp)*": [{"step": "(Cp)* → cyclo[CCHCHCHCH]* + H*", "rev-vdW-DF2": [-0.56, 1.07, 3.6, 5.3, 6.5], "r²SCAN+rVV10": [-0.57, 1.17, 2.5, 4.4, 5.7], "optB88-vdW": [-0.52, 1.09, 3.3, 5.1, 6.3], "RPBE": [-0.41, 0.96, 4.7, 6.2, 7.3], "bonds_at_the_saddle": "C–H 1.67 Å", "log10_prefactor": 14.7}]}, "the_precursor_alone": {"about": "One dose and purge of the precursor on the clean face at 400 °C, in rev-vdW-DF2's simulation.", "gases_given_off_less_taken_up_per_nm2": {"H2(g)": 3.0, "Zr(N(CH3)2)3Cp(g)": -0.36, "CH3NCH2(g)": 0.15, "HCN(g)": 0.0089}, "left_on_each_nm2": {"Si*": 5.0, "C*": 1.4, "N*": 0.92, "Zr(cyclo[CCHCHCHCH])*": 0.32, "CCC*": 0.16}, "one_of_its_routes": "Zr(N(CH3)2)3Cp(g) → Zr(cyclo[CCHCHCHCH])* + 3 CH3NCH2(g) + 2 H2(g)", "steps": [{"step": "Zr(N(CH3)2)3Cp(g) → Zr(N(CH3)2)3(Cp)*", "values": "as above"}, {"step": "Zr(N(CH3)2)3(Cp)* → Zr(N(CH3)2)2(Cp)* + N(CH3)2*", "values": "as above"}, {"step": "Zr(N(CH3)2)2(Cp)* → Zr(N(CH3)2)(Cp)* + N(CH3)2*", "values": "as above"}, {"step": "Zr(N(CH3)2)(Cp)* → Zr(Cp)* + N(CH3)2*", "values": "as above"}, {"step": "Zr(Cp)* → Zr(cyclo[CCHCHCHCH])* + H*", "values": "as above"}, {"step": "N(CH3)2* → CH3NCH2* + H*", "times": "3", "values": "as above"}, {"step": "CH3NCH2* → CH3NCH2(g)", "times": "3", "values": "as above"}, {"step": "2 H* → H2*", "times": "2", "values": "as above"}, {"step": "H2* → H2(g)", "times": "2", "values": "as above"}]}, "by_thermodynamics": {"about": "Each reactant's most favourable overall reaction by itself or with the film, whatever its rate, among the calculated solids and this network's gases, by rev-vdW-DF2's free energy at 300 °C.", "Zr(N(CH3)2)3Cp": {"reaction": "9 ZrSi2(s) + Zr(N(CH3)2)3Cp(g) → 7 ZrSi(s) + 11 SiC(s) + 3 ZrN(s) + 23/2 H2(g)", "electronic energy, and free energy at 200, 300 and 400 °C with each gas at 1 bar, in eV": {"rev-vdW-DF2": [-8.22, -15.51, -16.51, -17.52], "r²SCAN+rVV10": [-9.4, -16.69, -17.68, -18.7], "optB88-vdW": [-9.44, -16.73, -17.73, -18.74], "RPBE": [-3.82, -11.11, -12.1, -13.12]}, "agreement": "The functionals agree on the sign at 300 °C, where they differ by up to 5.63 eV, or 35% of its mean size."}, "Si2H6": {"reaction": "Si2H6(g) → 2 Si(s) + 3 H2(g)", "electronic energy, and free energy at 200, 300 and 400 °C with each gas at 1 bar, in eV": {"rev-vdW-DF2": [-0.58, -1.56, -1.74, -1.92], "r²SCAN+rVV10": [-0.48, -1.46, -1.64, -1.82], "optB88-vdW": [-0.52, -1.49, -1.67, -1.86], "RPBE": [-0.12, -1.1, -1.28, -1.46]}, "agreement": "The functionals agree on the sign at 300 °C, where they differ by up to 0.46 eV, or 29% of its mean size."}}, "decomposition_in_the_gas": {"method": "Single points in Gaussian bases in our DFT code, on PBE0-D3(BJ) structures, for the single steps that a search with the learned potential OrbMol-v2 found likeliest. Saddles have transition-state theory's rates, and bonds that break without one a ceiling, from rejoining at every collision. The rates are for 10 Pa of the vapour in 100 Pa of N2, and are forward ones alone, so less is lost where the products rejoin. Surfaces, chains and routes of several steps aren't counted, and can be far faster. Against 5 measured rates of silanes' and aluminium alkyls' eliminations at high pressure, the rates were off by a mean factor of 18.1 in ωB97M-V, 19.8 in PBE0-D3(BJ) and 86.0 in r²SCAN-D4. As free-energy barriers, in ωB97M-V, 8 differences between them of over 0.2 eV (0.68 on average) were 29% off, and 100% had the right sign. So ωB97M-V missed our pass mark (tenfold, with differences under 50% off and 85% right in sign). No transition metal's rate was checked, nor the slowing at low pressure. These rates aren't in the simulation.", "Zr(N(CH3)2)3Cp": {"fastest_at_400_°C": "Zr(N(CH3)2)3Cp → Zr(CH3NCH2)(N(CH3)2)Cp + HN(CH3)2", "log10 of the calculated channels' forward rate per second at 200, 300 and 400 °C": {"ωB97M-V": [-3.5, 0.3, 2.1], "PBE0-D3(BJ)": [-3.2, 0.6, 3.2], "r²SCAN-D4": [-3.8, 0.2, 3.0], "ωB97M(2)": [-3.7, 0.2, 2.3]}}, "Si2H6": {"fastest_at_400_°C": "Si2H6 → SiH4 + SiH2", "doubts": ["Some of these results are doubtful; see the notes after them."], "log10 of the calculated channels' forward rate per second at 200, 300 and 400 °C": {"ωB97M-V": [-7.6, -3.8, -1.2], "PBE0-D3(BJ)": [-9.8, -5.4, -2.5], "r²SCAN-D4": [-9.9, -5.5, -2.6], "ωB97M(2)": [-8.0, -4.1, -1.5], "CCSD(T)": [-8.0, -4.1, -1.5]}, "notes_on_the_results": {"doubts": ["This molecule is one of the check's. At 327 °C and high pressure, ωB97M-V's rate for single molecules is 25 times too fast."]}}}}, "simulated_growth": {"about": "Simulated every 25 °C. Growth is the metal's atoms a nm² in the last cycle, and counts from 0.15. It's unlimited, as in chemical vapour deposition, if it's over 30 or if a dose of the precursor by itself still deposits over a quarter as much after 200 to 1,900 s of it, on the shared steps, which lack any traps or routes that this cycle's add. That deposit may then still be changing, by tenfold or more. What one reactant deposits otherwise is named at about that share, and etching is a net loss of the metal. Such rates assume an endless supply of gas. Self-limited growth needn't be saturated, since the cycle may clear the residues that stop a reactant by itself. A window is where growth is self-limited, the metal's share of the deposit is within 9 at.% of the film's, the precursor doesn't go on depositing with its residues, and no foreign solid is named. One is named only if it's favoured at the end of every dose (in unlimited growth, of the precursor's), among the elements and the incomplete set of compounds, nearly all binary, that were calculated. The face also has to hold over one atom a nm² of each of its foreign elements, even if only in whole ligands, so a solid may be favoured within a window too. Of several, the one that gains most for each of its atoms is named, though another may be more stable. All four functionals put every checked deposition from a halide, a carbonyl or RuO4 too far uphill, by about half of its enthalpy's mean size, so a lack of growth, or etching, may be false even where they agree.", "doubt": "The precursor's carbon has no sink in the model's main runs, so any that stays shuts the face, and limits the growth by assumption. A lack of deposition by the precursor alone, or a window's upper end, is therefore no sign that it's stable. In the other limit, if its carbon can also become graphite with no barrier, which may be too easy, the precursor alone still stops up to 650 °C in rev-vdW-DF2. Other residues, or fragments that don't reach bare C, can still shut the face, so that is no sign of stability either.", "rev-vdW-DF2": {"outcomes": {"50 to 100 °C": "no growth of ZrSi2, with solid Si3N4 favoured", "125 to 175 °C": "no growth of ZrSi2, with solid SiC favoured", "200 to 225 °C": "no growth of ZrSi2, with solid Si3N4 favoured", "250 to 650 °C": "no growth of ZrSi2, with solid SiC favoured"}, "°C": [100, 150, 200, 250, 300, 350, 400], "Zr in a cycle": [0, 0, 0, 0, 0, 0, 0], "Si in a cycle": [0, 0, 0, 0, 0, 0, 0.0073], "Zr from the precursor alone, with no sink for its carbon": [0, 0, 0, 0, 0, 0, 0], "Zr from the precursor alone, if its residues can form solids, and its carbon graphite, with no barrier": [0, 0, 0, 0, 0, 0, 0], "still_changing_in_the_last_cycle": "425 to 650 °C", "C left in broken ligands by its first dose": [4.0, 7.3, 6.1, 3.3, 3.4, 3.2, 3.5], "at_400_°C_where_the_cycles_give_no_growth": {"left_on_each_nm2": {"Si*": 16, "CCC*": 1.8, "N*": 1.8, "Zr(cyclo[CCHCHCHCH])*": 1.0}, "most_limiting_step": "None was confirmed. Making Zr(cyclo[CCHCHCHCH])* → Zr* + cyclo[CCHCHCHCH]* ten times faster both ways raises the growth a few cycles later from 0.0036 to 0.028, the most of 1 tried that pile up no residue, but that gain fades. Over the last 20 of 200 more cycles the mean growth is 0.0012 with that haste, and 0.0024 without. No other step was followed so long."}}, "r²SCAN+rVV10": {"outcomes": {"50 to 125 °C": "no growth of ZrSi2, with solid Si3N4 favoured", "150 to 650 °C": "no growth of ZrSi2, with solid SiC favoured"}, "°C": [100, 150, 200, 250, 300, 350, 400], "Zr in a cycle": [0, 0, 0, 0, 0, 0, 0], "Si in a cycle": [0, 0, 0, 0, 0, 0, 0], "Zr from the precursor alone, with no sink for its carbon": [0, 0, 0, 0, 0, 0, 0], "Zr from the precursor alone, if its residues can form solids, and its carbon graphite, with no barrier": [0, 0, 0, 0, 0, 0, 0], "still_changing_in_the_last_cycle": "475 to 650 °C", "C left in broken ligands by its first dose": [3.7, 8.0, 8.7, 7.5, 5.0, 2.7, 3.3], "at_400_°C_where_the_cycles_give_no_growth": {"left_on_each_nm2": {"Si*": 16, "Zr(cyclo[CCHCHCHCH])*": 1.2, "N*": 1.1, "CCC*": 0.69}, "most_limiting_step": "The face is still slowly filling with C, of which the doses remove less than they bring."}}, "optB88-vdW": {"outcomes": {"50 to 75 °C": "no growth of ZrSi2, with solid Si3N4 favoured", "100 to 650 °C": "no growth of ZrSi2, with solid SiC favoured"}, "°C": [100, 150, 200, 250, 300, 350, 400], "Zr in a cycle": [0, 0, 0, 0, 0, 0, 0.0078], "Si in a cycle": [0, 0, 0, 0, 0, 0, 0.016], "Zr from the precursor alone, with no sink for its carbon": [0, 0, 0, 0, 0, 0, 0], "Zr from the precursor alone, if its residues can form solids, and its carbon graphite, with no barrier": [0, 0, 0, 0, 0, 0, 0.0054], "still_changing_in_the_last_cycle": "425 to 450 and 550 to 650 °C", "C left in broken ligands by its first dose": [4.9, 8.3, 7.7, 4.9, 2.7, 3.5, 4.1], "at_400_°C_where_the_cycles_give_no_growth": {"left_on_each_nm2": {"Si*": 16, "CCC*": 2.3, "N*": 1.2, "Zr(cyclo[CCHCHCHCH])*": 0.74}, "most_limiting_step": "The face is still slowly filling with C, of which the doses remove less than they bring."}}, "RPBE": {"outcomes": {"50 to 650 °C": "no growth of ZrSi2"}, "°C": [100, 150, 200, 250, 300, 350, 400], "Zr in a cycle": [0, 0, 0, 0, 0, 0, 0], "Si in a cycle": [0, 0, 0, 0, 0, 0.011, 0.025], "Zr from the precursor alone, with no sink for its carbon": [0, 0, 0, 0, 0, 0, 0], "Zr from the precursor alone, if its residues can form solids, and its carbon graphite, with no barrier": [0, 0, 0, 0, 0, 0, 0], "still_changing_in_the_last_cycle": "450 °C", "C left in broken ligands by its first dose": [0, 0, 0, 0, 0, 0, 0], "at_400_°C_where_the_cycles_give_no_growth": {"left_on_each_nm2": {"Si*": 6.6}}}, "rev-vdW-DF2, if every adsorbate crowds every other": {"50 to 225 °C": "no growth of ZrSi2, with solid SiC favoured", "250 °C": "no growth of ZrSi2, with solid C favoured", "275 to 325 °C": "no growth of ZrSi2, with solid SiC favoured", "350 to 400 °C": "no growth of ZrSi2, with solid C favoured", "425 to 650 °C": "no growth of ZrSi2"}}, "one_simulated_cycle": {"about": "Cycle 100 of rev-vdW-DF2's simulation at 400 °C, on each nm². Only the largest amounts are given.", "doses": [{"dose": "Zr(N(CH3)2)3Cp", "gases_given_off_less_taken_up": {"H2(g)": 0.0061}, "left_after_its_purge": {"Si*": 16, "CCC*": 1.8, "N*": 1.8, "Zr(cyclo[CCHCHCHCH])*": 1.0, "C*": 0.12}, "change_in_solids": {}}, {"dose": "Si2H6", "gases_given_off_less_taken_up": {"H2(g)": 0.015}, "left_after_its_purge": {"Si*": 16, "CCC*": 1.8, "N*": 1.8, "Zr(cyclo[CCHCHCHCH])*": 1.0, "C*": 0.12}, "change_in_solids": {}}], "atoms_still_piling_up_in_each_cycle": {"C": 0.0073}}, "simulated_window_up_to_400_°C": {"rev-vdW-DF2": "none", "r²SCAN+rVV10": "none", "optB88-vdW": "none", "RPBE": "none", "agreement": "No functional has one.", "rev-vdW-DF2, if every adsorbate crowds every other": "none"}}